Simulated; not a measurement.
{"formula": "LaIrIn2", "space_group": "Cmcm", "property": "orbital make-up of the electronic states", "method": {"name": "r²SCAN, with Löwdin's projections of the states", "program": "our DFT code", "known_error": "In our tests on 61 crystals, our DFT code and VASP agreed within 0.05 eV on a centre and 1 point on a share nine times in ten, but another choice of orbitals often changes a share by 10 to 60% of itself, and typically moves a centre by 0.1 eV, or by 0.3 for an early metal's d and 0.7 for a metal's p."}, "notes": ["Our DFT code projects the states on free atoms' orbitals, made orthogonal by Löwdin's method, and our own script averages over energy, so counts and shares are approximate.", "A shell's centre is the mean energy of the middle 80% of its filled states, over all its element's atoms, and its marks are the means around their 10% and 90% points. Its count includes its share of the bonds, so a formally empty shell has one too.", "Energies are from the Fermi level, and states are counted down to −12 eV, or −17 for La 5d, In 5s and In 5p. A shell may have gaps between its marks, so its centre is a mean and needn't be a level. Weight in a distant band can pull a mark far out, and the centre too.", "Densities of states are of both spins, and are converged to about 5%, except beside narrow peaks and in dips. Those at the Fermi level are averaged over about 0.1 eV, so beside a steep edge they take in its tail.", "The rest of the states lies in shells that aren't named, such as most elements' outer s, or in no orbital, as between the atoms. Most metals' empty p shells aren't projected on, so their neighbours' counts and shares take in part of that weight.", "The d shell of La is wide enough to take in part of the neighbours' states, so its weight in the filled states and at the Fermi level can be too high.", "The f shell of La is empty in the free atom, so its count is mixed in from other states, and its weight in the filled states and at the Fermi level depends much on the projection.", "These states are calculated without spin–orbit coupling, which would split In 5p and Ir 5d."], "structure": {"cell": {"a": 4.462, "b": 10.28, "c": 8.151}, "sites": [["La", "4c", 0, 0.0647, 0.25], ["Ir", "4c", 0, 0.7865, 0.25], ["In", "8f", 0, 0.3503, 0.0509]], "relaxed_in": "r²SCAN", "starting_structure": "a calculated one from the Materials Project"}, "values": {"filled_shells": {"La 5d": {"electrons_per_atom": 2.1, "centre_eV": -2.88, "lower_mark_eV": -6.4, "upper_mark_eV": -0.5}, "La 4f": {"electrons_per_atom": 0.2, "centre_eV": -1.83, "lower_mark_eV": -3.8, "upper_mark_eV": -0.4}, "Ir 5d": {"electrons_per_atom": 8.1, "centre_eV": -2.54, "lower_mark_eV": -4.0, "upper_mark_eV": -1.3}, "In 5s": {"electrons_per_atom": 1.1, "centre_eV": -6.14, "lower_mark_eV": -8.2, "upper_mark_eV": -2.3}, "In 5p": {"electrons_per_atom": 2.0, "centre_eV": -3.02, "lower_mark_eV": -6.6, "upper_mark_eV": -0.7}}, "states_at_the_fermi_level_per_eV_per_atom": 0.46, "mean_states_per_eV_per_atom_in_ranges_from_the_fermi_level": {"−1.5 to 0 eV": 0.52, "−0.3 to 0 eV": 0.41, "0 to 0.3 eV": 0.57, "0 to 1.5 eV": 0.51}, "shares_at_the_fermi_level_percent": {"In 5p": 33, "La 5d": 31, "Ir 5d": 17, "In 5s": 6, "La 4f": 4, "the rest": 9}, "states_at_the_fermi_level_per_eV_per_atom_of_its_element": {"La 5d": 0.57, "La 4f": 0.071, "Ir 5d": 0.31, "In 5s": 0.055, "In 5p": 0.3}}, "ground_state": {"method": "r²SCAN", "program": "our DFT code", "energy_above_hull_meV_per_atom": 0, "magnetic_order": "none"}, "notes_on_the_results": {"notes": ["Within 1.5 eV of the Fermi level the density of states, per eV and atom and averaged over about 0.1 eV, is highest (0.95) at the upper end of that range. Within 1.5 eV of the Fermi level it is lowest (0.22) at +0.90 eV."]}, "run_times": {"this_property": ["Our DFT code, r²SCAN single point with density of states (8 atoms, 405 k-points, 2,048-point k-mesh for the density of states): 30 s on 16 vCPUs (Intel Xeon)."]}}